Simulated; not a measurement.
{"formula": "MgGaF5", "space_group": "C222_1", "property": "point defect", "of": {"defect": "Al on Mg's site"}, "method": {"name": "HSE06 supercell at one k-point, with the atoms held where r²SCAN left them after a search in PBEsol, and corrected for its size", "program": "VASP 6.6.1, with our DFT code for the band gap and the permittivities, and pydefect 0.10.1 for the correction"}, "notes": ["Charges from +1 to −1 were calculated, in a supercell of 84 atoms whose images lie 10.0 Å apart. There, at one mean-value k-point, away from Γ, VASP relaxed eleven defect structures with PBEsol, and then, with r²SCAN, the best at each charge that the defect held. A relaxation stops, often at its first step in the second functional, once it is predicted to gain under 4 meV more in the first or 8 meV in the second, and that gain is counted. One that runs out of steps may have up to 50 meV left. The size correction (after Kumagai and Oba) uses a static permittivity of 5.5 to 6.5 by axis.", "Only the nearest neighbours are listed, so longer bonds may be left out.", "The remaining notes are on the crystal's structure and ground state.", "The gap of a halide in r²SCAN is typically 25 to 35% too narrow, by our tests."], "caution": "Some of these results are doubtful; see the notes after them.", "values": {"host_band_gap_eV": 8.34, "stable_charges": null, "transition_levels": [{"charges": "+1/-1", "above_valence_band_eV": null, "below_conduction_band_eV": null}]}, "structure": {"cell": {"a": 4.744, "b": 14.141, "c": 4.575}, "sites": [["Mg", "4b", 0, 0.1887, 0.25], ["Ga", "4b", 0, 0.4083, 0.25], ["F", "4a", 0.6626, 0, 0], ["F", "8c", 0.1716, 0.3026, 0.0338], ["F", "8c", 0.1953, 0.1018, 0.9973]], "relaxed_in": "r²SCAN", "starting_structure": "a calculated one, made by putting other elements into a structure from the Materials Project or the Crystallography Open Database and relaxing it with the learned potential PET-OMat"}, "ground_state": {"method": "r²SCAN", "program": "our DFT code", "energy_above_hull_meV_per_atom": 17, "magnetic_order": "none"}, "notes_on_the_results": {"notes": ["VASP then ran HSE06 on three of the defect's structures and on the perfect cell, with the atoms held. Those are the states that were stable in r²SCAN or might become so, and the hybrid hasn't tested any other charge. The valence-band top is the perfect cell's highest level, moved by r²SCAN's step from its k-point to the true top, and the gap of 8.3 eV is HSE06's by our DFT code.", "As the Fermi level rises through the gap, the defect's charge seems to go from +1 to −1. (+1/−1) isn't settled: at a charge of 0, the study in r²SCAN, with self-interaction taken out, traps its electron, and the hybrid binds it less than that study does, and by under 0.6 eV if at all, on a structure from that study. Whatever that state's energy, the charges +1 and −1 cross 7.55 eV above the valence-band top and 0.79 eV below the conduction-band bottom, so the donor level is at least that deep. The charge of −1 may not be stable at all, since the state at a charge of 0 may lie lower.", "Counting from the valence-band top, the study from r²SCAN's energies, in the same gap, has (+1/0) at 6.61 eV. That study's energy at a charge of 0 isn't plain r²SCAN's, whose self-interaction tends to spread a carrier. The trapped electron's energy is taken from its orbital, as calculated in the same structure without that carrier.", "At a charge of +1, it has 6 F at 1.79 to 1.89 Å, where Mg had 6 F at 1.93 to 2.06 Å. At a charge of −1, it has 6 F at 1.70 to 1.91 Å, where Mg had 6 F at 1.93 to 2.06 Å, and one F atom has moved 1.4 Å towards the defect's site.", "With self-interaction taken out, the study in r²SCAN traps an electron 1.72 eV from the conduction-band bottom, at a charge of 0. Methods can differ by half an eV or more on such a carrier, even on one structure.", "At a charge of −1 the extra electrons spread widely from each of the search's usual starting structures that settled in PBEsol, whose conduction band lies too low. So four distorted starting structures were relaxed again at a k-point where that band lies 0.57 eV higher. The lowest structure that kept those electrons localised was relaxed in r²SCAN at the usual k-point, and kept them there too.", "These further numbers aren't settled. A state at a charge of 0 isn't counted, since a carrier is bound less than in r²SCAN with its self-interaction taken out. If it is counted, then by HSE06's own states, at +1, 0 and −1, the metastable (+1/0) lies 0.47 eV below the conduction-band bottom.", "No starting structure put a second electron into the first one's distortion, so a state with two may lie lower than any here, which would deepen its level or add one.", "HSE06 often makes so wide a gap too narrow, by a few tenths of an eV or, in the widest, by over 2 eV, so levels may lie further from one edge or both than is given, and one just inside the true gap may be missed."], "on_the_method": {"known_error": "Twenty donors' levels were 0.13 eV from measured ones on average, but the eight deeper than 0.1 eV were 0.3 off and the worst 1.2."}}, "run_times": {"this_property": ["Our DFT code, r²SCAN single point (14 atoms, 75 k-points): 11 s on 4 vCPUs (Intel Xeon).", "Our DFT code, HSE06 single point (14 atoms, 36 k-points): 16 s on 16 vCPUs (AMD EPYC).", "Our DFT code, r²SCAN single point with band energies (14 atoms, 144 k-points, bands at 4 k-points): 12 s on 4 vCPUs (AMD EPYC).", "Our DFT code, r²SCAN DFPT Γ-point phonons, permittivity and Born charges with their ground state (14 atoms, 75 k-points, further k-points of its own for the field's response): 27 s on 16 vCPUs (AMD EPYC).", "pydefect, finite-size charge corrections, 20 runs: 2 to 4 s each on 4 vCPUs (AMD EPYC), summing to 51 s.", "Its runs, timed or not, include those on the perfect crystal, and the semilocal search for the defect's structures."]}}